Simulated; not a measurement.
{"formula": "BiCu2O2(PO4)", "space_group": "Pnma", "property": "altermagnetism and spin splitting", "method": {"name": "r²SCAN+U (U = 3 eV on Cu)", "program": "dft", "known_error": "Its classing of a given order agreed with a second analysis for all 137 antiferromagnets in our tests, so it is as sure as the calculated order and structure."}, "notes": ["These values belong to the calculated collinear order, which may well not be the real one, and another order would have others.", "The values leave out spin–orbit coupling.", "The remaining notes are on the crystal's structure and ground state.", "In our tests on ten oxides and oxychlorides of divalent Cu, the gap in r²SCAN with a U missed measured ones by 0.4 eV on average, and was from 1.0 too narrow to 0.4 too wide.", "r²SCAN+U can choose the wrong magnetic order, or give one to a crystal that really has none.", "Where Cu is beyond divalent, the gap and the moments can be false: r²SCAN with a U gave both to LaCuO₃, whose films are paramagnetic metals (Wang et al., arXiv:2504.07369, 2025)."], "caution": "The crystal's structure or ground state is in some doubt; see the notes after the results.", "values": {"is_altermagnet": false, "largest_spin_moment_within_a_sphere_μB": 0.7, "best_other_order_less_best_altermagnet_meV_per_magnetic_atom": -5.0}, "structure": {"cell": {"a": 11.819, "b": 5.17, "c": 7.818}, "sites": [["Bi", "4c", 0.1089, 0.25, 0.0247], ["Cu", "4c", 0.4116, 0.25, 0.1851], ["Cu", "4c", 0.4307, 0.25, 0.8175], ["P", "4c", 0.1977, 0.25, 0.4622], ["O", "4c", 0.2333, 0.25, 0.2739], ["O", "4c", 0.3002, 0.25, 0.579], ["O", "8d", 0.0059, 0.5039, 0.8235], ["O", "8d", 0.1239, 0.0031, 0.4933]], "relaxed_in": "r²SCAN+U (U = 3 eV on Cu)", "starting_structure": "a measured one from the Crystallography Open Database"}, "ground_state": {"method": "r²SCAN+U", "program": "dft", "energy_above_hull_meV_per_atom": 12, "magnetic_order": "antiferromagnetic"}, "notes_on_the_results": {"notes": ["In the calculated order, spins are opposed in all of the Cu1–Cu2 pairs at 2.88 Å and in half at 3.19 Å. An element's sites are numbered as they come in the structure. The real crystal's pattern can be another.", "It isn't an altermagnet, since a translation takes one spin's atoms to the other's, which makes the two spins' bands the same at every k-point. Of the orders that were searched, the best altermagnet lies 5 meV per Cu higher. That compares the best order of each sort on the structure and k-points of the search's rougher runs, and so leaves out what each gains by relaxing.", "The remaining notes are on the crystal's structure and ground state.", "In its magnetic order, a distortion shifts atoms by up to 0.01 Å, which is averaged out in the structure that is given."]}}